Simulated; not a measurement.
{"property": "XPS core-level shifts at a defect", "host": "4H-SiC", "formula": "SiC", "space_group": "P6_3mc", "defect": "C on a site of Si next to N on a site of C", "symbol": "C_Si–N_C(+1)", "charge": 1, "series": ["Core-level shifts of N in 4H-SiC", "Core-level shifts of the host's atoms around a guest on a site of C next to C on a site of Si in 4H-SiC"], "method": "Every value is calculated by DFT, and not measured, in the plane-wave PAW program VASP 6.6.1. The cell has 160 sites, on a lattice from r²SCAN in our DFT code, with one mean-value k-point, a cutoff of 410 eV and the PAW files C, N and Si_GW. The start is the lowest state of this charge in an earlier search of many sites, shapes and spins, in r²SCAN and HSE06. Its relaxation is in the meta-GGA r²SCAN, as a closed shell. That state's bonds, charges and core levels are used to choose at most three atoms, within 5.5 Å of the defect. On that structure, r²SCAN, the screened hybrid HSE06 and the GGA PBEsol give each one's binding energy as the difference of two total energies (ΔSCF), without and with a whole core hole. Its electron leaves the cell, the valence electrons relax, and the atoms and the other core electrons are held. The hole has no spin, and there is no spin–orbit coupling. Such an energy holds a constant of the PAW file, so only its shift is given, from a reference in the same supercell. Our own code aligns each cell with the perfect one by its far atoms' core levels, and takes out the potential of a charged defect's images, as Kumagai and Oba's point charges (Phys. Rev. B 89, 195205) in the crystal's calculated static permittivity. Bader charges are from critic2, with the smooth valence density summed in the whole density's basins, so they can differ from all-electron ones. The warm-ups start from neutral atoms' density, which in a charged cell draws a harmless warning from VASP's mixer (BRMIX).", "definitions": "A positive shift is to a higher binding energy. It's that between two peaks of one sample, with one Fermi level, in the limit of few defects. A defect that moves the Fermi level also moves all the peaks together, which isn't counted. A charged defect's own potential is counted, with no screening by free carriers or by a nearby defect of the other sign. The initial-state part is from the Kohn–Sham core level in the ground state, and the screening part is the rest, which is negative where the electrons screen the hole better than at the reference. The final state is the one that an SCF with a closed shell reached, and there are no satellites, widths or intensities. Few atoms lie beside a dilute defect, so a shift doesn't show that its peak could be seen. A small v is a vacancy.", "lab_check": "This method missed its lab check, whose mark was a mean miss of 25%. On 36 shifts of a host's atom with one or two known bonds changed, r²SCAN's mean miss was 0.63 eV, or 56% of the measured shifts' mean size (59% in HSE06 and 52% in PBEsol). Of the 34 that were measured at 0.3 eV or more, it gave 33 the right sign and 1 almost no shift, but it gave the smaller shift of Si–H in silicon the wrong sign. All are lines of O, C, Si, Ge or As, so no metal's line was checked, and none was measured at a lone defect in a bulk crystal. They are of the same bond at a surface, at an interface or in a film, where its strain, screening and charge differ. Our shift was too large in 13 of the 14 where our defect was charged (mostly O–H), and too small in 15 of the 22 where it was neutral. On 6 shifts between two forms of a guest, mostly in heavily doped or implanted samples, r²SCAN's mean miss was 2.55 eV (89%), with every sign right. Most of that miss is from two shifts in SiO₂ between forms of opposite charge, which it made about 2.5 times too large.", "known_error": "In our tests in r²SCAN, a cell about twice as large moved 35 shifts at 16 charged defects by a mean 0.02 eV (1.5% of their mean size) and at most 0.08, and 12 shifts at 6 neutral ones by a mean 0.04 eV (6%) and at most 0.15, at a deep defect in silicon. A cutoff of 600 eV with harder PAW files for the light elements moved 20 shifts by a mean 0.01 eV (0.7%). Like atoms' core levels in the perfect cells differ by up to 0.04 eV, and mostly by under 0.01, so a shift of under 0.1 eV means little. Searching 61 defects again, with three times the random moves, found a lower state at 7 of their 183 stable charges (4%).", "notes": ["In our tests on a few gas molecules, the frozen core of this PAW file for Si made Si 2p shifts about 10% larger than all-electron ΔSCF's in PySCF with bonds to F or Cl, and about 20% with bonds to O."], "lines": [{"line": "N 1s", "atom": "N2", "which": "the defect's own N", "neighbours_in_r²SCAN": "3 Si at 1.78 Å", "Bader_charge_in_r²SCAN_e": -2.24, "against": "the line of N_C(+1) in the same crystal", "shift_eV": {"r²SCAN": -1.61, "HSE06": -1.63, "PBEsol": -1.51}, "agreement_between_methods": "The three methods agree on the sign. They span 0.12 eV, or 8% of their mean size.", "parts_in_r²SCAN_eV": {"initial_state": -1.74, "screening": 0.13}, "alignment_and_images_included_in_r²SCAN_eV": -0.09, "reference_sites_in_r²SCAN": [{"neighbours": "4 Si at 1.91 to 1.92 Å", "Bader_charge_e": -2.29}]}, {"line": "C 1s", "atom": "C1", "which": "part of the defect itself, on no site of C's own or sharing one", "neighbours_in_r²SCAN": "3 C at 1.53 Å", "Bader_charge_in_r²SCAN_e": 0.03, "against": "the mean line of C's sites in the perfect crystal", "note": "With the hole the far atoms feel only part of the charge that they do of a hole in the perfect crystal (58% in r²SCAN and 54% in PBEsol). So some charge may have fallen towards that hole, or another final state may lie close by, and this shift is less sure.", "shift_eV": {"r²SCAN": 3.79, "HSE06": 4.13, "PBEsol": 3.47}, "agreement_between_methods": "The three methods agree on the sign. They span 0.66 eV, or 17% of their mean size.", "parts_in_r²SCAN_eV": {"initial_state": 4.41, "screening": -0.62}, "alignment_and_images_included_in_r²SCAN_eV": 0.25, "reference_sites_in_r²SCAN": [{"share": 0.5, "neighbours": "4 Si at 1.88 to 1.90 Å", "Bader_charge_e": -2.73, "shift_from_the_mean_eV": -0.03}, {"share": 0.5, "neighbours": "4 Si at 1.89 Å", "Bader_charge_e": -2.73, "shift_from_the_mean_eV": 0.03}]}, {"line": "Si 2p", "atom": "Si7", "which": "the Si whose bonds the defect changes most, or one of several such, which is on or near a site of its own, 1.8 Å from the nearest part of the defect", "neighbours_in_r²SCAN": "1 N at 1.78 Å and 3 C at 1.87 to 1.89 Å", "Bader_charge_in_r²SCAN_e": 2.82, "against": "the line of Si on the same kind of site in the perfect crystal", "shift_eV": {"r²SCAN": 0.64, "HSE06": 0.63, "PBEsol": 0.61}, "shift_from_the_mean_line_of_all_its_sites_eV": {"r²SCAN": 0.62, "HSE06": 0.62, "PBEsol": 0.59}, "agreement_between_methods": "The three methods agree on the sign. They span 0.03 eV, or 5% of their mean size.", "parts_in_r²SCAN_eV": {"initial_state": 0.55, "screening": 0.09}, "alignment_and_images_included_in_r²SCAN_eV": 0.24, "reference_sites_in_r²SCAN": [{"is_this_atom's": true, "share": 0.5, "neighbours": "4 C at 1.88 to 1.89 Å", "Bader_charge_e": 2.74, "shift_from_the_mean_eV": -0.02}, {"share": 0.5, "neighbours": "4 C at 1.89 to 1.90 Å", "Bader_charge_e": 2.73, "shift_from_the_mean_eV": 0.02}]}], "structure_in_r²SCAN": {"shape": "One C lies 0.47 Å from a 4-fold site of Si, with 3 C at 1.53 Å. One N lies on a 4-fold site of C, with 3 Si at 1.78 Å. Those two atoms are 2.64 Å apart. The site of Si that holds C is of kind 1 of 2, which has 4 C at 1.88 to 1.89 Å in the perfect crystal. The site of C that holds N is of kind 1 of 2, which has 4 Si at 1.88 to 1.90 Å in the perfect crystal.", "largest_force_eV_per_Å": 0.02, "triplet_above_the_closed_shell_at_this_structure_and_k_point_eV": 1.9, "nearest_and_most_shifted_atoms": {"columns": "atom, x, y and z (Å from the defect's middle), Bader charge (e), and initial-state shift (eV; C 1s, N 1s and Si 2p) from its own site in the perfect crystal, or for one of the defect's own atoms from its reference", "rows": ["C1 -1.077 -0.622 0.445 +0.03 +4.41", "N2 1.077 0.623 -0.445 -2.24 -1.74", "C3 -2.073 0.327 -0.225 -1.81 +1.63", "C4 -0.753 -1.961 -0.225 -1.81 +1.63", "C5 -0.756 -0.436 1.934 -1.82 +1.56", "Si6 0.900 0.520 -2.214 +2.81 +0.53", "Si7 2.404 -0.350 0.239 +2.82 +0.55", "Si8 0.899 2.258 0.240 +2.82 +0.55", "Si9 -3.792 -0.441 0.314 +2.71 +0.57", "Si10 -2.278 -3.067 0.314 +2.71 +0.57", "Si11 -2.280 -1.316 2.797 +2.70 +0.55", "C12 3.962 0.499 -0.352 -2.73 +0.16", "C13 2.413 3.183 -0.352 -2.73 +0.16", "C14 0.860 2.277 -2.865 -2.74 +0.23", "C15 2.402 -0.394 -2.864 -2.74 +0.23", "Si16 0.823 -1.294 2.725 +2.69 +0.51", "Si17 0.830 -3.007 0.310 +2.70 +0.57", "Si18 -2.189 2.223 0.310 +2.70 +0.57"]}, "references": {"N_C(+1)": "One N lies on a 4-fold site of C, with 4 Si at 1.91 to 1.92 Å. The site of C that holds N is of kind 1 of 2, which has 4 Si at 1.88 to 1.90 Å in the perfect crystal."}, "primitive_cell_Å": ["3.0779 0.0000 0.0000", "-1.5390 2.6655 0.0000", "0.0000 0.0000 10.0772"], "supercell_matrix": [[0, 4, 0], [2, -1, -1], [-5, -2, 0]], "nearest_image_Å": 12.3}, "run_times": ["r²SCAN relaxation in VASP, with core levels and a triplet's single point, 2 runs (160 atoms): 338 to 574 s each on 16 vCPUs (AMD EPYC).", "r²SCAN relaxation of the perfect cell in VASP, with core levels and Bader charges (160 atoms): 369 s on 16 vCPUs (AMD EPYC).", "r²SCAN single point in VASP, and its Bader charges in critic2, 3 runs (160 atoms): 228 to 259 s each on 16 vCPUs (AMD EPYC).", "r²SCAN single points without a core hole and with each, in VASP, from a semilocal warm-up, 4 runs (160 atoms): 234 to 853 s each on 16 vCPUs (AMD EPYC, Intel Xeon).", "HSE06 single point without a core hole, in VASP, from a semilocal warm-up, 3 runs (160 atoms): 651 to 729 s each on 16 vCPUs (AMD EPYC).", "HSE06 single point with a core hole, in VASP, from a semilocal warm-up, 8 runs (160 atoms): 397 to 755 s each on 16 vCPUs (AMD EPYC, Intel Xeon).", "PBEsol single points without a core hole and with each, in VASP, from a semilocal warm-up, 4 runs (160 atoms): 180 to 367 s each on 16 vCPUs (AMD EPYC).", "PBEsol single point without a core hole, in VASP, from a semilocal warm-up (160 atoms): 72 s on 16 vCPUs (AMD EPYC)."]}